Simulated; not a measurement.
{"material": "amorphous La₀.₉Hf₀.₁O₀.₉₄N₀.₄ on Ge", "family": "amorphous insulators on silicon, germanium and other cubic channels", "design": {"channel": "Ge", "host": "La", "guest": "Hf", "share": 0.1, "nitrogen": 0.3}, "what": "one cell of amorphous La₀.₉Hf₀.₁O₀.₉₄N₀.₄", "formula": "Hf4La36N16O38", "method": "Quenched from the melt with the learned potential PET-MAD, which also gave the vibrations, and relaxed with its cell in r²SCAN (our DFT code). The gap with vibrations is from one snapshot, so its difference from the gap at rest is noisy. A gap is at Γ. It passes over one filled level for every 20 anions, and up to as many empty ones that are spread over fewer than ten atoms. The optical permittivity is from r²SCAN in VASP.", "check_against_measurements": {"summary": "This method failed its check, against internal photoemission from one group on 12 channels and photoemission from seven groups on silicon. Between channels, a change in the insulator's conduction edge over the channel's valence edge was 0.68 eV off (root mean square), where 0.5 was allowed and predicting no change gives 0.70. A change of insulator was 0.69 eV off for electrons, against 0.64, and 0.87 for holes, against 0.92. Without silica, both were about twice as far off as predicting no change. Against internal photoemission, the conduction edges of insulators other than silica lay 0.5 eV too low on silicon, on average, and 0.5 eV too high on germanium. Barriers for holes were 0.7 eV too high on average, and Al₂O₃'s and HfO₂'s on silicon 0.9 to 2.3 eV too high. Nine of the alloy channels weren't compared, SiGe among them. The channel's gap, which the barrier for electrons subtracts, is unchecked, as are the density, the permittivity and the bonds.", "properties": {}}, "caveats": ["By our own rule, a cell is partly crystallised if its cations' strongest Bragg peak is over half a perfect crystal's. Glassy ones have 0.15 to 0.4 of it, and some lie between.", "The hybrid's gaps of these glasses can miss those of real films by about 2 eV either way. Silica's is 9.9 eV against a measured 8.9 (Afanas'ev and Stesmans, 2000)."], "quench_ps": 13.8, "partly_crystallised": true, "density_g_cm3": 6.097, "optical_permittivity_zz": 4.888, "gap_ev": {"r2scan": 2.091, "hse06": 2.808, "dielectric_dependent_pbe0": 3.212, "dielectric_dependent_pbe0_with_vibrations": 3.085}, "cations": {"Hf": {"anions_around": 5.5, "median_bond_angstrom": 2.112}, "La": {"anions_around": 5.639, "median_bond_angstrom": 2.467}}, "largest_force_left_ev_angstrom": 0.039, "structure_from_learned_potential": {"lattice_angstrom": [[12.062, 0.0, 0.0], [0.0, 12.062, 0.0], [0.0, 0.0, 12.062]], "sites_fractional": [["O", 0.9656, 0.0128, 0.4791], ["La", 0.3978, 0.5891, 0.1546], ["La", 0.8532, 0.709, 0.8594], ["La", 0.0869, 0.7066, 0.6581], ["O", 0.7045, 0.1038, 0.8112], ["La", 0.3817, 0.6932, 0.5727], ["La", 0.5446, 0.2007, 0.7703], ["La", 0.949, 0.3252, 0.1845], ["O", 0.9924, 0.8279, 0.7739], ["La", 0.0933, 0.0859, 0.1833], ["O", 0.9468, 0.3144, 0.8292], ["N", 0.8001, 0.01, 0.0304], ["La", 0.0679, 0.9176, 0.9235], ["La", 0.7011, 0.5993, 0.1989], ["La", 0.8909, 0.9516, 0.6558], ["O", 0.8247, 0.4495, 0.5752], ["O", 0.0663, 0.4324, 0.037], ["O", 0.7644, 0.2055, 0.4558], ["N", 0.9925, 0.5755, 0.7873], ["La", 0.863, 0.1499, 0.9073], ["La", 0.5065, 0.4139, 0.3917], ["O", 0.2526, 0.256, 0.9949], ["O", 0.0723, 0.5474, 0.5464], ["La", 0.6651, 0.811, 0.4027], ["O", 0.2103, 0.5379, 0.1961], ["O", 0.7149, 0.9811, 0.5333], ["O", 0.9486, 0.7827, 0.543], ["La", 0.3267, 0.2169, 0.3133], ["O", 0.4839, 0.8437, 0.4929], ["O", 0.6911, 0.7829, 0.0577], ["Hf", 0.2134, 0.3885, 0.1082], ["N", 0.5752, 0.5125, 0.0781], ["O", 0.7114, 0.6917, 0.5477], ["O", 0.9586, 0.7549, 0.02], ["O", 0.9978, 0.0642, 0.7768], ["La", 0.0019, 0.4241, 0.6756], ["La", 0.159, 0.5614, 0.8977], ["N", 0.6861, 0.4671, 0.3667], ["N", 0.9373, 0.4241, 0.3516], ["O", 0.3793, 0.0773, 0.4623], ["O", 0.2867, 0.369, 0.4458], ["La", 0.1287, 0.2064, 0.8444], ["La", 0.539, 0.5741, 0.8952], ["N", 0.2997, 0.0574, 0.1999], ["N", 0.7782, 0.2938, 0.0532], ["La", 0.1355, 0.4761, 0.3689], ["La", 0.3475, 0.8089, 0.8562], ["La", 0.5146, 0.8342, 0.1359], ["N", 0.1486, 0.2927, 0.2315], ["O", 0.2657, 0.6858, 0.732], ["La", 0.6542, 0.5394, 0.6368], ["Hf", 0.347, 0.3554, 0.8837], ["La", 0.7131, 0.1216, 0.1578], ["O", 0.5045, 0.7086, 0.7241], ["La", 0.5736, 0.1254, 0.4664], ["O", 0.7572, 0.8546, 0.7735], ["La", 0.5591, 0.3325, 0.1034], ["La", 0.3628, 0.0865, 0.0148], ["O", 0.4653, 0.5256, 0.5452], ["N", 0.48, 0.986, 0.7618], ["La", 0.0605, 0.8541, 0.4046], ["O", 0.5296, 0.2812, 0.5618], ["La", 0.8493, 0.4409, 0.9331], ["La", 0.657, 0.9433, 0.9214], ["La", 0.8571, 0.8599, 0.1496], ["Hf", 0.8021, 0.3694, 0.4325], ["La", 0.6003, 0.8683, 0.6595], ["La", 0.1309, 0.7257, 0.1536], ["N", 0.205, 0.397, 0.7831], ["N", 0.7239, 0.5483, 0.8274], ["N", 0.5575, 0.7019, 0.2683], ["O", 0.545, 0.0219, 0.0661], ["La", 0.8916, 0.62, 0.4438], ["O", 0.8128, 0.7305, 0.3034], ["N", 0.9003, 0.1457, 0.2529], ["La", 0.3189, 0.036, 0.671], ["N", 0.0521, 0.8961, 0.213], ["N", 0.3286, 0.4831, 0.989], ["O", 0.7322, 0.979, 0.3008], ["O", 0.056, 0.6685, 0.3374], ["Hf", 0.8427, 0.0741, 0.3905], ["O", 0.3931, 0.3862, 0.2109], ["O", 0.1932, 0.7579, 0.9603], ["O", 0.5464, 0.225, 0.3024], ["O", 0.4758, 0.2457, 0.9507], ["La", 0.3438, 0.371, 0.6266], ["O", 0.3207, 0.775, 0.214], ["O", 0.451, 0.7298, 0.9924], ["La", 0.3423, 0.9091, 0.3575], ["O", 0.2339, 0.8269, 0.4986], ["O", 0.2446, 0.9854, 0.8672], ["N", 0.338, 0.2035, 0.7438], ["O", 0.0532, 0.1086, 0.998], ["O", 0.4745, 0.4139, 0.784]]}, "structure_after_r2scan": {"lattice_angstrom": [[12.017, -0.396, 0.029], [-0.396, 12.23, 0.229], [0.029, 0.229, 12.15]], "sites_fractional": [["O", 0.9683, 0.9944, 0.458], ["La", 0.3863, 0.5714, 0.1472], ["La", 0.8665, 0.692, 0.8474], ["La", 0.1101, 0.6904, 0.6558], ["O", 0.6658, 0.0824, 0.8227], ["La", 0.4006, 0.7507, 0.5486], ["La", 0.5415, 0.2315, 0.7684], ["La", 0.921, 0.3134, 0.2307], ["O", 0.0189, 0.8112, 0.7642], ["La", 0.0912, 0.0916, 0.1633], ["O", 0.9257, 0.2815, 0.8243], ["N", 0.7943, 0.9933, 0.0279], ["La", 0.0839, 0.8981, 0.9159], ["La", 0.7019, 0.6015, 0.1972], ["La", 0.9174, 0.9197, 0.6392], ["O", 0.8156, 0.4549, 0.5978], ["O", 0.0328, 0.4111, 0.0415], ["O", 0.7617, 0.2014, 0.4129], ["N", 0.9961, 0.5624, 0.7797], ["La", 0.8577, 0.0954, 0.8706], ["La", 0.5185, 0.4701, 0.4037], ["O", 0.2302, 0.2548, 0.0009], ["O", 0.1299, 0.5229, 0.5671], ["La", 0.677, 0.8066, 0.4201], ["O", 0.1891, 0.531, 0.1777], ["O", 0.7409, 0.9737, 0.5287], ["O", 0.966, 0.7582, 0.5454], ["La", 0.3067, 0.245, 0.3316], ["O", 0.4871, 0.874, 0.3931], ["O", 0.6879, 0.7818, 0.108], ["Hf", 0.1911, 0.3732, 0.1147], ["N", 0.5673, 0.5002, 0.0933], ["O", 0.7193, 0.6845, 0.5585], ["O", 0.9489, 0.7557, 0.0166], ["O", 0.0075, 0.0478, 0.7529], ["La", 0.9927, 0.4117, 0.6718], ["La", 0.142, 0.535, 0.9104], ["N", 0.7195, 0.4772, 0.3624], ["N", 0.9442, 0.4025, 0.4163], ["O", 0.3507, 0.092, 0.456], ["O", 0.3105, 0.4098, 0.4472], ["La", 0.1297, 0.1952, 0.8345], ["La", 0.5395, 0.556, 0.9168], ["N", 0.2999, 0.0859, 0.1991], ["N", 0.7635, 0.2911, 0.0853], ["La", 0.1308, 0.4774, 0.3756], ["La", 0.3484, 0.7797, 0.861], ["La", 0.5088, 0.8196, 0.1937], ["N", 0.1244, 0.291, 0.2439], ["O", 0.2971, 0.6603, 0.7056], ["La", 0.6543, 0.5264, 0.6563], ["Hf", 0.3393, 0.3502, 0.8861], ["La", 0.7133, 0.1027, 0.1421], ["O", 0.4463, 0.8643, 0.6943], ["La", 0.5609, 0.1575, 0.461], ["O", 0.7791, 0.8758, 0.7884], ["La", 0.5517, 0.3228, 0.1313], ["La", 0.3679, 0.0872, 0.0113], ["O", 0.4766, 0.5738, 0.5603], ["N", 0.515, 0.1005, 0.6371], ["La", 0.0629, 0.8402, 0.3966], ["O", 0.6133, 0.336, 0.5477], ["La", 0.849, 0.4007, 0.9448], ["La", 0.6479, 0.8893, 0.9531], ["La", 0.8693, 0.8644, 0.1562], ["Hf", 0.7769, 0.3625, 0.4637], ["La", 0.6261, 0.9583, 0.6838], ["La", 0.131, 0.7184, 0.15], ["N", 0.1963, 0.3851, 0.7882], ["N", 0.7229, 0.5438, 0.8456], ["N", 0.5454, 0.6492, 0.2859], ["O", 0.5338, 0.9927, 0.0671], ["La", 0.8809, 0.606, 0.4462], ["O", 0.8195, 0.7387, 0.3169], ["N", 0.9046, 0.1231, 0.2402], ["La", 0.3352, 0.0429, 0.66], ["N", 0.0786, 0.8934, 0.2088], ["N", 0.3289, 0.4917, 0.9691], ["O", 0.7334, 0.9641, 0.2971], ["O", 0.0555, 0.6544, 0.3381], ["Hf", 0.8391, 0.0612, 0.385], ["O", 0.3514, 0.3788, 0.1855], ["O", 0.1842, 0.7271, 0.9517], ["O", 0.5064, 0.2818, 0.3275], ["O", 0.473, 0.2589, 0.9658], ["La", 0.3125, 0.4671, 0.6353], ["O", 0.3213, 0.7671, 0.1934], ["O", 0.4908, 0.737, 0.9761], ["La", 0.3181, 0.9501, 0.3312], ["O", 0.235, 0.8283, 0.4996], ["O", 0.2753, 0.9512, 0.881], ["N", 0.3384, 0.1858, 0.785], ["O", 0.0508, 0.0737, 0.9785], ["O", 0.4648, 0.4196, 0.7764]]}, "run_times": ["r²SCAN and HSE06 on the channel's crystal in our DFT code (8 atoms): 44 s on 16 vCPUs (Intel Xeon).", "melt, quench and vibrations of the glass with PET-MAD, 6 runs (94 atoms): 1,644 to 1,760 s each on 4 vCPUs (AMD EPYC).", "r²SCAN relaxation of the glass in our DFT code, 6 runs (94 atoms): 402 to 1,306 s each on 16 vCPUs (AMD EPYC, Intel Xeon).", "levels of the glass in our DFT code, once with HSE06 and twice with dielectric-dependent PBE0, 6 runs (94 atoms): 404 to 981 s each on 16 vCPUs (AMD EPYC, Intel Xeon).", "melt and quench of the insulator on the channel with PET-MAD, 10 runs (217 atoms): 721 to 1,176 s each on 16 vCPUs (AMD EPYC, Intel Xeon).", "r²SCAN relaxation of the stack in our DFT code, 10 runs (217 atoms): 550 to 1,629 s each on 16 vCPUs (AMD EPYC, Intel Xeon)."]}